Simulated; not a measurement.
{"formula": "PrFe4P12", "space_group": "Im-3", "property": "relaxed structure and ground state", "method": {"name": "PBE0", "program": "our DFT code", "in_general": "The crystal is relaxed with density functional theory in our DFT code, a plane-wave PAW code, using PBE0, a hybrid functional with a quarter of exact exchange, with spin. DFT starts from a learned potential's guess (PET-MAD or PET-OMat) where that lies near the starting structure, and from the starting structure too where the guess goes far. A few collinear magnetic orders are tried wherever a moment survives, and the relaxation keeps the starting symmetry unless such an order lowers it. All this is at 0 K, for perfectly ordered crystals, without zero-point energy, spin–orbit coupling, a Hubbard U or long-range dispersion forces. Here r²SCAN relaxes each crystal first and searches its magnetic orders. PBE0 then relaxes it again on a coarser k-mesh, and its energy is corrected to the usual mesh by the change that r²SCAN shows between the two. In HSE06, where we tested it, that leaves an error of about 2 meV per atom in an insulator, and up to 20 in a metal. Where both functionals give a crystal no moments and a gap of over 0.15 eV, and r²SCAN shows that the coarser mesh displaces its structure, that is corrected in the same way.", "caveats": ["Holding 4f in the core can leave false steps in formation energy against La and Lu, which keep it in the valence. We haven't measured them in PBE0. A frozen 4f shell overstates the lanthanides' contraction. In our r²SCAN tests against measured cells, insulators' volumes were typically 2% too large with Pr or Nd and 1 to 2% too small with Dy to Tm, against 0.5% too large with Y, La or Lu.", "Our PAW files hold the 4f electrons of Pr in the core, as those of a trivalent ion, so its 4f moments and levels are left out unless a method treats that shell by name."]}, "notes": ["Pr is calculated as trivalent, with its 4f electrons held in the core, so their moment and levels are left out. Its PAW file is pslibrary's, regenerated by Quantum ESPRESSO 7.5's atomic code with an added f projector that was set by agreement with VASP.", "Holding 4f in the core can leave false steps in formation energy against La and Lu, which keep it in the valence. We haven't measured them in PBE0. A frozen 4f shell overstates the lanthanides' contraction. In our r²SCAN tests against measured cells, insulators' volumes were typically 2% too large with Pr or Nd and 1 to 2% too small with Dy to Tm, against 0.5% too large with Y, La or Lu.", "PBE0 began from r²SCAN's result, and ran on a coarser k-mesh. Its energy is corrected to the usual mesh by the change that r²SCAN shows between the two, which in a metal leaves it uncertain by 5 to 20 meV per atom."], "structure": {"cell": {"a": 7.748}, "sites": [["Pr", "2a", 0, 0, 0], ["Fe", "8c", 0.25, 0.25, 0.25], ["P", "24g", 0, 0.1496, 0.355]], "relaxed_in": "PBE0", "starting_structure": "a measured one from the Crystallography Open Database", "before_relaxation": {"space_group": "Im-3", "cell": {"a": 7.813}, "sites": [["Pr", "2a", 0, 0, 0], ["Fe", "8c", 0.25, 0.25, 0.25], ["P", "24g", 0, 0.1508, 0.3521]]}}, "values": {"volume_Å3_per_atom": 13.68, "density_g_per_cm3": 5.26, "formation_energy_eV_per_atom": -0.432, "band_gap_eV": 0.0, "magnetic_order_without_4f_moments": "ferromagnetic", "net_spin_moment_without_4f_moments_μB_per_formula_unit": 0.59, "largest_atomic_spin_moment_without_4f_moments_μB": 0.1}, "measured": ["Measured at an unlisted temperature: a = 7.813 Å (Journal of Alloys and Compounds 323, 516, 2001; COD 1526596). The relaxed volume is 2.5% smaller. In the measured cell, the relaxed fractional coordinates put every atom within 0.03 Å of its measured place."], "notes_on_the_results": {"notes": ["Relaxed PrFe₄P₁₂: space group Im-3, 17 atoms in the primitive cell, 13.68 Å³ per atom, 5.26 g/cm³", "Neighbours: Pr has 12 P at 2.99 Å and 8 Fe at 3.35 Å [distorted PrP₁₂ icosahedron]. Fe has 6 P at 2.24 Å and 2 Pr at 3.35 Å [FeP₆ octahedron, angles 82 to 98°]. P has 2 Fe at 2.24 Å, 2 P at 2.25 and 2.32 Å and 1 Pr at 2.99 Å. The shortest Fe–Fe distance is 3.87 Å.", "Formation energy: −0.432 eV per atom, from double hcp Pr (space group P6_3/mmc), ferromagnetic bcc Fe (space group Im-3m) and black P (space group Cmce; measured enthalpies start from red P or else from white P, which lies higher).", "Magnetism: ferromagnetic, with a net moment of 0.59 μB per formula unit (μ₀M = 0.030 T). The moments within atomic spheres, whose radii are about 0.4 of each atom's shortest bond and so grow with it, are Fe 0.10 μB. Pr's 4f moment is left out, since its 4f electrons are held in the core. r²SCAN gives smaller moments or none. These came from a start with parallel high spins in PBE0, which ended 5 meV per atom below its run from r²SCAN's state, before any atom moved. Opposed spins of that size weren't tried, so they may lie lower.", "r²SCAN had relaxed the crystal to 13.95 Å³ per atom.", "Band gap (PBE0): none, so it is a metal."]}, "run_times": {"this_calculation": ["Our DFT code, r²SCAN single point, 11 runs (17 atoms): from 11 s (4×4×4 k-mesh, spin-polarised) to 77 s (108 k-points, spin-polarised, light settings) on 4 vCPUs (Intel Xeon), summing to 5.3 min.", "Our DFT code, r²SCAN single point, 4 runs (spin-polarised): from 11 s (17 atoms, 8×8×8 k-mesh) to 42 s (34 atoms, 54 k-points, light settings) on 16 vCPUs, summing to 80 s.", "Our DFT code, r²SCAN relaxation, 4 runs (17 atoms, 6×6×6 k-mesh, spin-polarised): from 16 s (5 steps) to 65 s (7 steps) on 16 vCPUs (Intel Xeon), summing to 2.6 min.", "Our DFT code, r²SCAN single point (34 atoms, 54 k-points, spin-polarised, light settings): 26 s on 16 vCPUs (AMD EPYC).", "Our DFT code, PBE0 single point, 3 runs (17 atoms, 4×4×4 k-mesh): from 47 s to 7.8 min (spin-polarised) on 16 vCPUs (AMD EPYC), summing to 11 min.", "Our DFT code, PBE0 relaxation, 2 runs (17 atoms, 4×4×4 k-mesh, 5 steps): 3.3 min and 7.0 min (spin-polarised) on 16 vCPUs (AMD EPYC).", "Together these used 7.2 vCPU-hours."]}}